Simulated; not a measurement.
{"formula": "Sc2Mo3O12", "space_group": "Pbcn", "property": "surface energy and band edges", "of": {"face": "(0 0 1)", "termination": "0.5 O (out of MoO), with half a plane of O at 0.44 Å, O at 0.77 Å, half a plane of Mo at 1.21 Å, half a plane of O at 1.98 Å, MoO0.5 (out of MoO) at 2.45 Å, O at 2.73 Å, O at 2.88 Å, Sc at 3.29 Å, O at 3.49 Å, O at 3.77 Å, Sc at 3.97 Å, O at 4.38 Å, O at 4.53 Å, MoO at 4.82 Å, O at 5.28 Å, O at 5.62 Å, Mo at 6.05 Å, O at 6.49 Å, O at 6.82 Å, MoO at 7.29 Å and O at 7.58 Å beneath it as cut"}, "method": {"name": "r²SCAN on a slab", "program": "dft"}, "notes": ["The cut isn't flat, but goes round some atoms.", "The cut breaks 6.3 Sc–O (2.08 to 2.10 Å) bonds per nm², for the two new faces together.", "The slab is bare and stoichiometric. A learned potential (PET-OMat) chose its cut and starting positions, from which r²SCAN relaxed it, with its middle held.", "The remaining notes are on the crystal's structure and ground state.", "In a wide-gap oxide of Ti, V, Nb, Ta, Mo or W, the gap in r²SCAN is typically 0 to 15% below the measured edge of absorption, by our tests."], "caution": "Some of these results are doubtful; see the notes after them.", "structure": {"cell": {"a": 13.296, "b": 9.591, "c": 9.686}, "sites": [["Sc", "8d", 0.119, 0.2492, 0.0349], ["Mo", "4c", 0, 0.9753, 0.25], ["Mo", "8d", 0.1447, 0.3968, 0.3804], ["O", "8d", 0.0275, 0.3231, 0.4225], ["O", "8d", 0.0592, 0.13, 0.8749], ["O", "8d", 0.0909, 0.0824, 0.1706], ["O", "8d", 0.1402, 0.4216, 0.9074], ["O", "8d", 0.1709, 0.3638, 0.2049], ["O", "8d", 0.2386, 0.3226, 0.4859]], "relaxed_in": "r²SCAN", "starting_structure": "a calculated one from the Materials Project", "slab": {"atoms": 204, "thickness_A": 29.1, "surface_cell": {"a": 9.59, "b": 13.3, "gamma": 90.0}}}, "values": {"surface_energy_J_per_m2": null, "ionisation_energy_eV": null, "electron_affinity_eV": null}, "ground_state": {"method": "r²SCAN", "program": "dft", "energy_above_hull_meV_per_atom": 0, "magnetic_order": "none"}, "notes_on_the_results": {"notes": ["More than 3.5 Å below the face, neighbouring atoms move 0.6 Å against each other as the slab relaxes, so it may no longer be a piece of this crystal. So its figures are unreliable, and none is given as a value."], "on_the_method": {"known_error": "None applies, since it gives no value."}}, "run_times": {"this_property": ["The learned potential PET-OMat, first guess at the structure, which DFT may not use (68 atoms): 12 s on 4 vCPUs (AMD EPYC).", "The learned potential PET-OMat, screening and relaxations of candidate slabs, 6 runs: from 10 s (at most 128 atoms) to 22 min (at most 200 atoms, 8 faces) on 16 vCPUs (AMD EPYC), summing to 42 min.", "r²SCAN relaxation in a fixed cell, 6 runs (4 k-points, cell with vacuum): from 62 s (68 atoms, 9 steps) to 7.9 min (204 atoms, 10 steps) on 16 vCPUs (AMD EPYC), summing to 25 min.", "r²SCAN single point, 11 runs: from 24 s (68 atoms, 18 k-points) to 6.2 min (204 atoms, 6 k-points, cell with vacuum) on 16 vCPUs (AMD EPYC), summing to 18 min.", "r²SCAN single point with band energies, 4 runs: from 17 s (68 atoms, 8 k-points, bands at 1 k-point) to 12 min (204 atoms, 6 k-points, bands at 14 k-points, cell with vacuum) on 16 vCPUs (AMD EPYC), summing to 20 min.", "r²SCAN single point with band energies (68 atoms, 4 k-points, bands at 1 k-point): 43 s on 4 vCPUs (AMD EPYC).", "HSE06 single point with band energies (68 atoms, 4 k-points, bands at 4 k-points): 69 s on 32 vCPUs (AMD EPYC).", "HSE06 single point (68 atoms, 4 k-points, cell with vacuum): 56 min on 16 vCPUs (AMD EPYC).", "HSE06 single point (136 atoms, 2 k-points, cell with vacuum): 42 min on 32 vCPUs (AMD EPYC).", "Together these used 66 vCPU-hours.", "These runs were for 3 cuts of its faces together."]}}